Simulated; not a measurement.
{"formula": "Cu2CdSiSe2S2", "space_group": "Fmm2", "property": "Pockels effect", "method": {"name": "r²SCAN perturbation theory for χ⁽²⁾, the Raman tensors, the Born charges and the vibrations at Γ, in a clamped cell at 0 K and at low optical frequency", "program": "The DFT code, with our own scripts for combining those by Veithen, Gonze and Ghosez's formula", "known_error": "In our tests on three crystals whose gaps in r²SCAN are under 1.5 eV, CdSe's r was 0.9 times the measured one, GaAs's 1.4 times, and CuCl's had the wrong sign."}, "notes": ["r is in Voigt's notation, with x, y and z along a, b and c. Symmetry gives the entries that aren't listed, and all change sign in the inverted crystal.", "Each largest value is over all polarisations of the light and directions of the field. The field's sense, which isn't given, is the one that makes r positive, and its parts' signs follow that.", "A field E changes the refractive index n by −n³rE/2.", "Copper's filled 3d levels lie too high in r²SCAN, which often makes the gap far too narrow, so the electrons' response may be several times too large.", "The remaining notes are on the crystal's structure and ground state.", "r²SCAN puts Cu's and Ag's filled d levels too high, so such a compound's gap is typically 0.6 to 1.1 eV too narrow, and can close."], "values": {"largest_r_pm_per_V": 2.96, "largest_n3r_pm_per_V": 62.9, "largest_n3r_over_the_permittivity_along_the_field_pm_per_V": 6.06, "of_the_largest_r": {"light_polarised": "at θ = 49° from z and φ = 90° from x", "field": "at θ = 56° from z and φ = 90° from x", "electrons_part_pm_per_V": 2.52, "ions_part_pm_per_V": 0.44, "clamped_permittivity_along_the_field": 10.5, "vibrations_that_give_most": [{"frequency_cm-1": 271, "part_pm_per_V": 0.55, "kinetic_energy": "75% on S and 18% on Cu"}, {"frequency_cm-1": 266, "part_pm_per_V": 0.29, "kinetic_energy": "71% on S and 25% on Se"}, {"frequency_cm-1": 312, "part_pm_per_V": -0.19, "kinetic_energy": "71% on S, 15% on Si and 12% on Se"}]}, "r_pm_per_V": {"r42": -2.49, "r23": -2.14, "r51": 1.18, "r33": -0.96, "r13": 0.78}, "electrons_parts_pm_per_V": {"r42": -1.95, "r23": -1.91, "r51": 0.07, "r33": -1.32, "r13": 0.07}, "ions_parts_pm_per_V": {"r42": -0.55, "r23": -0.23, "r51": 1.11, "r33": 0.36, "r13": 0.71}, "refractive_indices_for_light_polarised": {"along a": 2.697, "along b": 2.783, "along c": 2.753}}, "structure": {"cell": {"a": 7.89, "b": 7.926, "c": 10.578}, "sites": [["Cu", "8b", 0.25, 0.25, 0], ["Cd", "4a", 0, 0, 0.2286], ["Si", "4a", 0, 0, 0.7305], ["Se", "8c", 0, 0.2241, 0.8669], ["S", "8d", 0.2169, 0, 0.6061]], "relaxed_in": "r²SCAN", "starting_structure": "a calculated one from the Open Quantum Materials Database"}, "ground_state": {"method": "r²SCAN", "program": "dft", "energy_above_hull_meV_per_atom": 15, "magnetic_order": "none"}, "notes_on_the_results": {"notes": ["The electrons' response keeps r²SCAN's own gap, which is about 1.1 eV on its k-mesh, though a mesh can miss the band edges. The cell is clamped, as above its acoustic resonances, so the part that a piezoelectric strain adds is left out.", "The product n³r is largest for about the same light and field as r.", "The ratio of n³r to the clamped permittivity along the field is largest for about the same light and field as r."]}, "run_times": {"this_property": ["r²SCAN DFPT Raman tensors and χ⁽²⁾ with their ground state (8 atoms, 4×4×4 k-mesh, 9×9×9 k-mesh for the density and further k-points of its own for the field's response): 7.6 min on 16 vCPUs (AMD EPYC).", "r²SCAN DFPT Γ-point phonons, permittivity and Born charges with their ground state (8 atoms, 128 k-points, further k-points of its own for the field's response): 75 s on 16 vCPUs (AMD EPYC).", "Together these used 2.4 vCPU-hours."]}}